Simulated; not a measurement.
{"formula": "W5RhIr6", "space_group": "Immm", "property": "optical response and colour of a metal", "method": {"name": "r²SCAN", "program": "dft", "known_error": "In our tests on 21 metals, its reflectance near 633 nm missed the measured one by 4 percentage points in the median, but by 19 to 28 in copper, TiN and AuAl₂, and in an earlier test by 38 in VN."}, "notes": ["The spectrum is that of independent particles, without local fields or spin–orbit coupling. The free electrons' damping isn't calculated, but taken as 0.1 eV. The transitions between bands are smeared by 0.1 eV, and their lifetimes, which would smooth peaks and dips, are left out.", "A reflectance is a flat surface's at normal incidence, and the colour is that of its mirror reflection in daylight. They and ε are means over polarisations. The film is free-standing and has that mean ε, and the sunlight is AM1.5G. The sphere is far smaller than the wavelength, and a value for a range is a mean over photon energy.", "The lowest plasmon is taken as the first energy at which ε₁ rises through zero with an ε₂ under 2, or under 5 if that zero is sharp."], "values": {"unscreened_plasma_energy_of_free_electrons_eV": 4.27, "least_unscreened_plasma_energy_over_polarisations_eV": 3.69, "polarisation_of_plasmon_and_onset": "along a", "lowest_plasmon_eV": null, "interband_onset_eV": null, "reflectance_percent": {"450 nm": 59, "550 nm": 62, "633 nm": 63, "650 nm": 62}, "permittivity_at_633_nm": {"ε1": 2.2, "ε2": 37}, "interband_ε2": {"0.5 eV": 114, "0.75 eV": 89, "1 eV": 67, "1.25 eV": 47, "1.5 eV": 43, "2 eV": 37, "3 eV": 27, "5 eV": 13}, "colour_CIELAB": {"L*": 83, "a*": -1, "b*": 2, "C*": 2}, "sunlight_absorbed_by_an_opaque_piece_percent": 34, "daylight_through_a_10_nm_film_percent": 12, "width_of_hyperbolic_range_eV": 0.0, "absorption_of_a_small_sphere_in_water_um2_per_um3": {"400 to 700 nm": 8.5, "700 to 1350 nm": 3.1}, "mean_interband_ε2_from_800_to_2500_nm": 69}, "structure": {"cell": {"a": 3.897, "b": 7.773, "c": 11.67}, "sites": [["W", "2a", 0, 0, 0], ["W", "4i", 0, 0, 0.3326], ["W", "4j", 0.5, 0, 0.1661], ["Rh", "2d", 0.5, 0, 0.5], ["Ir", "4h", 0, 0.2527, 0.5], ["Ir", "8l", 0, 0.2508, 0.1667]], "relaxed_in": "r²SCAN", "starting_structure": "a calculated one from the Alexandria database"}, "ground_state": {"method": "r²SCAN", "program": "dft", "energy_above_hull_meV_per_atom": 49, "magnetic_order": "none"}, "notes_on_the_results": {"notes": ["The free electrons' plasma energy is 4.27 eV (5.1 along a, 3.7 along b and 3.9 along c). The plasmon is given for light polarised along a, where the crystal conducts best. That polarisation's ε₁ first rises through zero at 9.47 eV, but with an ε₂ of 3.5 that is too damped to count as a plasmon. With such a loss a zero counts only if its width is under a fifth of its energy, and this one's width is 2.80 eV. That polarisation has no plasmon up to 24 eV.", "For light polarised along a, the ε₂ of the transitions between bands is already over 1 at 0.3 eV, the lowest energy that is looked at, so no onset is given.", "At 633 nm, by axis, ε is −0.57 + 35i along a, 9.8 + 36i along b and −2.6 + 41i along c. Depending on the polarisation, it reflects 62% along a, 60% along b and 66% along c, a contrast of 6 points.", "The absorption of a small sphere of it in water has no strong, clear peak between 0.5 and 5 eV, but rises to 38 μm² per μm³ by 5 eV. The sphere's plasmon needs ε₁ near −3.5 and a small ε₂.", "From 1.32 eV to 2.47 eV, ε₁ is negative for one polarisation and positive for another, and that is the widest of several such stretches. But to count as hyperbolic it has to be larger in size than ε₂ in both, and no such range is 0.05 eV wide. Within that stretch it comes nearest at 1.68 eV, where ε is −8.3 + 40i along a, 8.3 + 34i along b and −3.6 + 43i along c."]}, "run_times": {"this_property": ["r²SCAN single point with independent-particle optics (12 atoms, 324 k-points, 162-point k-mesh for the optics, 212 bands, k·p interpolation between the k-points): 7.0 min on 4 vCPUs (Intel Xeon)."]}}